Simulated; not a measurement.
{"formula": "HgIn2S4", "space_group": "Fd-3m", "property": "the band gap in LAK, TASK, mTASK or HLE17, semilocal stand-ins for a hybrid", "method": {"name": "a meta-GGA made for gaps, starting from the crystal as relaxed in r²SCAN", "program": "VASP 6.6.1", "settings": {"functional": "TASK"}, "run_in": "TASK", "in_general": "Each meta-GGA is self-consistent on the ground state's structure and magnetic order, without spin–orbit coupling. In our tests against measured gaps, mean errors for s–p semiconductors and wide-gap insulators were: TASK +0.1 and −0.5 eV, mTASK +0.4 and +0.5, LAK −0.2 and −2.4, HLE17 −0.3 and −1.7, and r²SCAN −0.6 and −2.5. All were low for oxides with empty d shells, and TASK averaged −0.7 in oxides and fluorides. VASP gives the levels, and our own scripts find the band edges. Any check in GPAW calls Libxc through a wrapper of our own for LAK and HLE17, and makes some of its PAW files afresh."}, "structure": {"origin_choice": 2, "cell": {"a": 10.943}, "sites": [["Hg", "8a", 0.125, 0.125, 0.125], ["In", "16d", 0.5, 0.5, 0.5], ["S", "32e", 0.2601, 0.2601, 0.2601]], "relaxed_in": "r²SCAN", "starting_structure": "a measured one from the Crystallography Open Database"}, "values": {"band_gap_in_TASK_in_eV": 1.53, "excess_of_the_least_direct_gap_over_the_band_gap_in_TASK_in_eV": 0.24}, "notes_on_the_results": {"notes": ["Band gap in TASK, by VASP, on the structure that r²SCAN gave: 1.53 eV, indirect, from a point near k = (0.5, 0.5, 0) to Γ. The least direct gap is 1.77 eV, at Γ. Here k is in the reciprocal axes of the conventional cell.", "Band gap in r²SCAN itself, by our DFT code in the ground state: 0.93 eV, indirect, from a point near k = (0.56, 0.56, 0) to Γ."]}, "run_times": {"this_calculation": ["VASP, TASK ground state and band-edge search (14 atoms, 4×4×4 k-mesh): 11 min on 16 vCPUs (AMD EPYC)."]}}